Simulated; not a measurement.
{"formula": "SrMg4Ag2", "space_group": "P4_2/mnm", "property": "relaxed structure and formation energy", "method": {"name": "r²SCAN", "program": "dft", "known_error": "On alloys and other crystals with few anions or none in our tests, it missed measured formation enthalpies by 0.05 eV per atom and volumes by 1.5% on average. Its competing phases and elements may have used any of our builds. Put on one zero, their energies agreed within 0.13 meV per atom in nine of ten, but about one magnetic run in fifty ended in another state."}, "notes": ["A learned potential took the relaxation's first steps, and DFT finished it. No distortion of lower symmetry was looked for, except any that an order of spins or orbitals brings, so the crystal may be unstable against one.", "The hull is built from a list of measured and predicted phases of these elements, in the same method. Most of those were relaxed by a learned potential and then loosely by DFT, which in a few left the potential's cell as it was.", "In our tests the cohesive energies of 22 transition metals missed by 0.4 eV per atom on average, and a compound carries its elements' errors in proportion.", "The states at the Fermi level are averaged over about 0.1 eV.", "The formation energy is relative to fcc Sr (ferromagnetic in r²SCAN, unlike the real metal; the moments lower that metal by about 8 meV per Sr atom), hcp Mg and fcc Ag.", "Our list of phases has no other structure of this formula, so none was compared."], "structure": {"cell": {"a": 8.518, "c": 4.593}, "sites": [["Sr", "2a", 0, 0, 0], ["Mg", "8i", 0.1571, 0.5901, 0], ["Ag", "4f", 0.2786, 0.2786, 0]], "relaxed_in": "r²SCAN", "before_relaxation": {"source": "a calculated one from the Alexandria database", "space_group": "P4_2/mnm", "cell": {"a": 8.647, "c": 4.536}, "sites": [["Sr", "2a", 0, 0, 0], ["Mg", "8i", 0.1571, 0.5899, 0], ["Ag", "4f", 0.2832, 0.2832, 0]]}}, "values": {"formation_energy_eV_per_atom": -0.201, "energy_above_hull_meV_per_atom": 0, "cohesive_energy_eV_per_atom": 2.25, "band_gap_eV": 0.0, "states_at_fermi_level_per_eV_per_atom": 0.41, "unenhanced_sommerfeld_coefficient_mJ_per_K2_per_mol_of_atoms": 0.96, "density_g_per_cm3": 3.99, "volume_Å3_per_atom": 23.8, "magnetic_order": "none", "dimensions_of_bonding": 3, "is_polar": false, "nearest_neighbours_Å": {"Mg–Ag": 2.85, "Sr–Ag": 3.36}, "neighbours": {"Sr": "6 Ag (2 at 3.36 and 4 at 3.52 Å) and 12 Mg (4 at 3.74 and 8 at 3.79 Å)", "Mg": "3 Ag (1 at 2.85 and 2 at 2.86 Å), 6 Mg (1 at 3.05, 1 at 3.09 and 4 at 3.17 Å) and 3 Sr (1 at 3.74 and 2 at 3.79 Å)", "Ag": "6 Mg (2 at 2.85 and 4 at 2.86 Å) and 3 Sr (1 at 3.36 and 2 at 3.52 Å)"}, "lowest_mixture_of_other_formulas": [{"formula": "SrMg3Ag2", "space_group": "P6/mmm", "share_of_atoms": 0.714, "formation_energy_eV_per_atom": -0.211, "structure_is_from": "Alexandria"}, {"formula": "SrMg9Ag2", "space_group": "I4_1/amd", "share_of_atoms": 0.286, "formation_energy_eV_per_atom": -0.124, "structure_is_from": "Alexandria"}], "energy_above_that_mixture_meV_per_atom": -15}, "notes_on_the_results": {"notes": ["The relaxed crystal is itself among the listed phases, one from Alexandria.", "No moments survive from a start with parallel spins."]}, "run_times": {"relaxation_and_ground_state": ["The learned potential PET-MAD, first guess at the structure, which DFT may not use (14 atoms): 11 s on 4 vCPUs (AMD EPYC).", "r²SCAN single point, 4 runs (14 atoms): from 10 s (90 k-points, light settings) to 24 s (252 k-points) on 4 vCPUs (Intel Xeon), summing to 73 s.", "r²SCAN relaxation, 2 runs (14 atoms): 9 s (108 k-points, 8 steps) and 11 s (252 k-points, 5 steps) on 16 vCPUs (AMD EPYC).", "r²SCAN single point with band energies (14 atoms, 160 k-points, bands at 98 k-points): 17 s on 16 vCPUs (AMD EPYC).", "Together these used 15 vCPU-minutes."]}}